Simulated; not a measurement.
{"formula": "SrPt2Al2", "space_group": "P4/nmm", "property": "electric field gradients and quadrupole couplings", "method": {"name": "r²SCAN", "program": "dft", "known_error": "These runs use's own PAW data, which differ from the ground state's."}, "notes": ["The gradients are for atoms at rest. Vzz is the tensor's principal value of largest size. A coupling is the size of eQVzz/h, for the isotope's tabulated quadrupole moment Q (Stone, IAEA, INDC(NDS)-0833, 2021). A site's number counts its element's sites in the structure's order.", "Spin–orbit coupling is left out, which can move the gradients at and beside Pt. In our tests it moved some heavy elements' by next to nothing, and Bi's in Bi₂Se₃ by over half."], "caution": "Some of these results are doubtful; see the notes after them.", "structure": {"origin_choice": 2, "cell": {"a": 4.419, "c": 10.112}, "sites": [["Sr", "2c", 0.25, 0.25, 0.2439], ["Pt", "2a", 0.75, 0.25, 0], ["Pt", "2c", 0.25, 0.25, 0.6286], ["Al", "2b", 0.75, 0.25, 0.5], ["Al", "2c", 0.25, 0.25, 0.8805]], "relaxed_in": "r²SCAN", "starting_structure": "a calculated one from the Alexandria database"}, "values": {"sites": {"Sr": {"Vzz_1e21_V_per_m2": 1.67, "asymmetry": 0.0, "isotope": "87Sr", "quadrupole_coupling_size_MHz": 12.3, "highest_NQR_line_MHz": 2.05}, "Pt1": {"Vzz_1e21_V_per_m2": 22.5, "asymmetry": 0.0, "Vzz_axis": "along c"}, "Pt2": {"Vzz_1e21_V_per_m2": -6.97, "asymmetry": 0.0, "Vzz_axis": "along c (towards a neighbouring Al)"}, "Al1": {"Vzz_1e21_V_per_m2": 0.28, "asymmetry": 0.0, "isotope": "27Al", "quadrupole_coupling_size_MHz": 0.976, "highest_NQR_line_MHz": 0.293}, "Al2": {"Vzz_1e21_V_per_m2": -1.03, "asymmetry": 0.0, "isotope": "27Al", "quadrupole_coupling_size_MHz": 3.65, "highest_NQR_line_MHz": 1.09}}}, "ground_state": {"method": "r²SCAN", "program": "dft", "energy_above_hull_meV_per_atom": 11, "magnetic_order": "none"}, "notes_on_the_results": {"notes": ["By Löwdin's projections in the DFT code, Pt1's d orbitals hold 9.10 electrons, and dxy + dx²−y² − (dxz + dyz)/2 − dz² is −0.08, with z along the axis of Vzz; Pt2's d orbitals hold 9.08 electrons, and dxy + dx²−y² − (dxz + dyz)/2 − dz² is +0.03, with z along the axis of Vzz. These counts move charge from anions to cations, so they compare only between sites with like neighbours, and to about 0.03 electron. A positive imbalance makes Vzz more positive, but uneven p orbitals, which aren't counted, often outweigh it.", "The gradient at Pt1 and Pt2 is what is left of large parts that cancel.", "At Sr, Al1 and Al2, a coarser mesh of k-points may change the gradient by up to a quarter, or by 0.04 × 10²¹ V/m² where it is small.", "We haven't compared a gradient at Pt1 and Pt2 with measurement, so the known error doesn't cover it.", "The remaining notes are on the crystal's structure and ground state.", "The crystal lies 11 meV per atom above another structure of this formula, one from OQMD in space group I4/mmm."]}, "run_times": {"this_property": ["r²SCAN single point with electric field gradients (10 atoms, 2,028 k-points): 70 s on 4 vCPUs (Intel Xeon).", "r²SCAN single point with electric field gradients on a coarser k-mesh as a check (10 atoms, 968 k-points): 54 s on 4 vCPUs (Intel Xeon).", "r²SCAN single point (10 atoms, 432 k-points): 21 s on 4 vCPUs (AMD EPYC).", "Together these used 9.7 vCPU-minutes."]}}